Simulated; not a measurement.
{"formula": "Mg3Pt2", "space_group": "P-3m1", "property": "plasma frequency and Fermi velocity", "method": {"name": "r²SCAN", "program": "The DFT code and BoltzTraP2 26.3.1", "known_error": "In our tests on 28 metals, its plasma frequencies missed the measured ones by 13% in the median and were mostly too high, most of all in the magnets Fe and FeSn, at 1.7 and 2.6 times the measured."}, "notes": ["BoltzTraP2 interpolated the bands from 231 irreducible k-points. The sums over the Fermi surface are at 300 K, without spin–orbit coupling. The plasma frequency is Drude's, unscreened. All electrons are taken to have one mean free path λ, which isn't calculated. Correlations that make electrons heavier are left out."], "caution": "The crystal's structure or ground state is in some doubt; see the notes after the results.", "structure": {"cell": {"a": 4.438, "c": 5.381}, "sites": [["Mg", "1a", 0, 0, 0], ["Mg", "2d", "1/3", "2/3", 0.3504], ["Pt", "2d", "1/3", "2/3", 0.8476]], "relaxed_in": "r²SCAN", "starting_structure": "a calculated one from the Alexandria database"}, "values": {"plasma_frequency_eV": 5.79, "rms_fermi_velocity_1e5_m_per_s": 8.0, "resistivity_times_mean_free_path_1e-16_ohm_m2": 12.4, "lowest_plasma_frequency_eV": 5.38, "highest_plasma_frequency_eV": 5.99, "resistivity_times_mean_free_path_along_best_axis_1e-16_ohm_m2": 12.0, "resistivity_times_mean_free_path_along_worst_axis_1e-16_ohm_m2": 13.3}, "ground_state": {"method": "r²SCAN", "program": "dft", "energy_above_hull_meV_per_atom": 71, "magnetic_order": "none"}, "notes_on_the_results": {"notes": ["The plasma frequency is 5.99 eV in the ab plane and 5.38 along c, with a root mean square of 5.79. On their own k-mesh, these sums have 0.37 states per eV and atom at the Fermi level.", "The resistivity times λ is 12.0 × 10⁻¹⁶ Ω m² in the ab plane and 13.3 along c, with a harmonic mean of 12.4.", "The remaining notes are on the crystal's structure and ground state.", "The crystal lies 71 meV per atom above another structure of this formula, one from our own calculations in space group C2/c."]}, "run_times": {"this_property": ["r²SCAN single point with band energies, 3 runs (5 atoms, 486 k-points): from 12 s (bands at 101 k-points) to 14 s (bands at 320 k-points) on 4 vCPUs (Intel Xeon), summing to 40 s.", "BoltzTraP2, band interpolation and Boltzmann transport, 2 runs (5 atoms, 3 bands): 6 s (231 irreducible k-points) and 7 s (101 irreducible k-points) on 4 vCPUs (AMD EPYC).", "Together these used 3.5 vCPU-minutes."]}}